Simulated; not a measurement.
{"material": "amorphous SiO₂/largely crystalline HfO₂ with an oxide layer of Yb", "family": "dipole layers between amorphous silica and largely crystalline hafnia", "design": {"dopant": "Yb", "codopant": null, "share": 50}, "added_cations_1e14_per_cm2": {"Yb": 7.26}, "method": "Learned potentials made this structure. NEP89 quenched the two films, and PET-MAD relaxed them, and then, with every mass set to 25 u, melted the middle of the stack at 5000 K, held it at 3200 K for 4.5 ps, cooled it to 1400 K in 9 ps and then to 100 K, and relaxed it. r²SCAN in VASP at 420 eV (PAW, Γ point, dipole correction) then relaxed it for up to 12 steps, towards 0.12 eV/Å. Atoms tagged 0 stayed where the potentials put them, and those tagged 2 moved as one body. A threshold shift is the vacuum step of a blank, which is the same stack with a layer of HfO₂, less this stack's. The learned potential is poor for open 4f shells, so it melted Lu in place of Yb, and only the DFT relaxation tells the two apart. There Yb is trivalent, with its 4f electrons held in the core, so their levels are left out of the gap. Our DFT code has no PAW file of Eu, Gd or Yb with 4f in the core, so VASP calculated these cells. The undoped ones are our DFT code's.", "check_against_measurements": "This method missed its check: for six elements, differences between mean shifts were 0.32 V off, where 0.25 was allowed and predicting no change gives 0.44. That supports a large change's direction, and not its size. The other quantities are unchecked. No measured shift was compared for Yb.", "limits": "There is no silicon channel, gate metal or fixed charge, and the layer was put at the interface by hand. The potentials have no explicit long-range electrostatics. PET-MAD's energies favour large dipoles more than r²SCAN's do, so it probably exaggerates differences between layers. The slab's free faces can set its gap. The melt's height is fixed by an assumed volume for each oxide, which the added thickness mostly repeats.", "note": "This is one small glass. Its step scatters from glass to glass by 0.6 to 1.2 V, depending on the layer, so only the mean of many is a prediction. A state's shares are of its weight inside VASP's PAW spheres, and another division would give other shares.", "zero_of_the_shifts": "The blank only adds HfO₂ to HfO₂, which should shift nothing, yet its vacuum step lies 0.26 ± 0.05 V from that of the stack with no layer, for an unknown cause. So the zero of these shifts is unsure by about that much, and those from the blank were mostly more negative than the measured ones.", "threshold_shift_of_all_cells_V": {"mean": -0.272, "standard_error": 0.088, "cells": 127, "mean_from_the_stack_with_no_layer": -0.004}, "r2SCAN": {"vacuum_step_hafnia_less_silica_eV": -1.19, "slab_gap_eV": 3.951, "highest_filled_state_shares": {"Si": 0.0, "O": 0.91, "Hf": 0.05, "Yb": 0.04}, "lowest_empty_state_shares": {"Si": 0.01, "O": 0.19, "Hf": 0.6, "Yb": 0.21}, "threshold_shift_V": -0.902, "largest_force_left_eV_per_angstrom": 0.091, "dopants": {"Yb": {"effective_coordination_number": 5.07, "oxygen_bond_angstrom": 2.186, "share_of_its_oxygens_on_Si": 0.46, "share_of_its_oxygens_on_Hf": 0.57}}, "Si_O_Si_bridges": 42, "oxygens_on_one_Si": 12, "O_O_bonds": 0}, "structure_from_the_learned_potentials": {"cell_angstrom": [10.5, 10.5, 29.0], "elements": "Si O Si Si Si O O O O Si O O Si O O O O O Si O O Si O O Si Si O Si O Si O O O O Si O O Si O Si O O O Si Si O Si Si Si O Si O O O Si O O O O O O O O Si O O O O O Si O O O Hf Hf Hf Hf Hf Hf O Hf O Hf O O O O O Hf Hf O O O O Hf O O O Hf O O O O O Hf O O O O Hf Hf Hf Hf O O O O O O O O Hf O Hf O O O Hf O O O O Hf O O O O Hf O Hf O O Hf O Yb O O O O O Yb Yb Yb O O O O Yb O Yb O O Yb Yb", "tags": "11110110001110111110001100100110001001000111100100111100011001000011011112122121111121212221122221111212121121221211221111211221112211222222122211111111111111111111", "positions_angstrom": [[7.689, 5.651, 13.463], [7.26, 9.787, 11.743], [5.888, 9.152, 11.131], [2.662, 7.924, 9.287], [8.864, 7.868, 6.346], [9.655, 10.182, 12.156], [4.772, 5.874, 12.611], [5.533, 2.681, 6.683], [7.373, 4.471, 6.043], [2.384, 2.802, 8.899], [2.588, 9.801, 15.11], [0.833, 4.964, 11.307], [5.444, 4.68, 11.791], [10.433, 10.126, 8.574], [5.113, 10.446, 10.574], [8.68, 0.777, 9.882], [8.89, 8.51, 10.241], [3.296, 1.651, 9.656], [7.833, 7.581, 9.391], [9.747, 3.645, 5.394], [7.304, 3.575, 8.487], [9.928, 2.061, 5.774], [2.07, 7.8, 10.775], [0.429, 7.685, 12.859], [4.35, 5.27, 8.803], [6.373, 3.944, 7.194], [3.259, 9.415, 9.187], [0.784, 9.171, 7.562], [3.167, 4.187, 8.684], [4.419, 7.287, 13.263], [10.309, 2.725, 12.277], [6.188, 0.344, 5.664], [8.029, 0.079, 7.51], [1.421, 7.861, 8.248], [0.14, 3.57, 10.952], [2.064, 2.247, 7.436], [4.922, 0.519, 8.017], [3.819, 3.004, 13.684], [10.311, 8.581, 6.425], [8.949, 4.845, 6.176], [3.718, 6.763, 8.883], [9.206, 3.78, 10.206], [4.721, 7.359, 14.825], [8.499, 4.565, 9.039], [4.1, 0.284, 9.369], [1.906, 10.106, 6.879], [2.13, 1.106, 6.302], [8.675, 10.002, 10.906], [5.07, 1.144, 6.517], [5.334, 5.141, 7.535], [2.252, 0.277, 13.861], [4.971, 8.462, 12.27], [4.562, 3.303, 15.142], [7.956, 5.99, 9.646], [7.746, 10.481, 5.904], [3.649, 1.097, 5.719], [9.071, 6.394, 5.671], [5.173, 4.896, 10.204], [4.785, 3.32, 12.397], [9.815, 1.931, 7.404], [0.899, 1.515, 5.304], [3.339, 1.453, 13.572], [9.45, 4.824, 7.733], [9.256, 0.728, 8.342], [8.181, 7.773, 7.831], [7.981, 8.925, 5.464], [2.774, 7.288, 13.18], [2.572, 4.036, 13.825], [8.751, 1.072, 5.187], [1.814, 8.282, 12.285], [6.367, 8.106, 9.943], [1.062, 2.859, 9.796], [0.124, 9.122, 17.84], [7.148, 9.288, 23.384], [3.609, 10.456, 19.571], [8.898, 6.704, 22.285], [5.395, 1.453, 22.282], [3.681, 6.042, 19.155], [5.396, 6.702, 22.286], [10.193, 6.226, 17.801], [6.985, 5.58, 19.522], [6.682, 1.865, 17.303], [7.534, 0.235, 16.024], [5.178, 4.607, 18.685], [1.894, 0.083, 23.753], [8.499, 1.19, 19.817], [0.151, 5.296, 21.806], [0.309, 1.183, 18.474], [0.147, 9.291, 23.385], [1.896, 6.703, 22.289], [0.143, 0.045, 21.801], [0.863, 5.273, 15.452], [9.305, 5.514, 13.725], [3.644, 0.04, 21.798], [0.147, 4.039, 23.387], [7.148, 2.566, 21.995], [1.894, 2.889, 23.81], [8.84, 7.47, 15.83], [9.024, 7.976, 18.129], [1.95, 1.285, 20.238], [2.387, 4.575, 18.328], [8.898, 8.14, 23.812], [7.77, 9.589, 17.779], [5.396, 0.081, 23.755], [7.168, 10.116, 19.712], [0.148, 7.821, 21.994], [0.006, 3.588, 19.123], [7.268, 6.69, 17.857], [8.894, 0.082, 23.759], [5.695, 2.666, 18.844], [8.898, 1.453, 22.284], [3.647, 9.289, 23.383], [9.49, 5.521, 15.986], [1.896, 8.143, 23.813], [1.75, 2.442, 16.665], [5.392, 6.632, 20.181], [7.148, 0.039, 21.799], [3.646, 7.815, 21.997], [5.31, 9.456, 19.171], [8.966, 9.002, 19.932], [9.261, 1.218, 16.602], [9.037, 2.398, 18.229], [0.146, 2.573, 21.992], [1.863, 2.591, 18.651], [8.789, 9.961, 14.734], [7.147, 7.816, 21.996], [8.893, 5.331, 23.756], [0.375, 10.06, 19.727], [5.956, 9.437, 15.9], [8.911, 6.356, 20.044], [5.396, 2.889, 23.809], [3.643, 5.288, 21.803], [0.238, 5.487, 19.596], [5.636, 1.236, 20.205], [7.144, 5.29, 21.801], [3.646, 2.566, 21.995], [5.394, 5.33, 23.759], [3.645, 4.037, 23.386], [8.898, 2.89, 23.812], [1.894, 1.455, 22.281], [8.667, 3.864, 16.699], [5.397, 8.14, 23.809], [7.147, 4.037, 23.384], [1.896, 5.332, 23.766], [3.942, 8.949, 16.512], [7.527, 3.667, 19.211], [0.828, 0.881, 14.364], [1.885, 6.46, 20.125], [7.139, 5.286, 14.982], [2.073, 9.206, 20.005], [6.702, 3.295, 15.622], [6.638, 7.368, 15.831], [9.446, 1.333, 13.547], [7.477, 1.774, 14.543], [3.789, 7.072, 17.55], [2.113, 9.845, 12.516], [3.821, 2.062, 18.611], [2.6, 4.239, 16.067], [7.024, 4.728, 12.294], [0.906, 0.307, 16.535], [7.313, 7.224, 13.383], [2.813, 10.297, 17.717], [9.069, 8.398, 13.497], [1.053, 5.514, 13.239]]}, "structure_after_r2SCAN": {"cell_angstrom": [10.5, 10.5, 29.0], "elements": "Si O Si Si Si O O O O Si O O Si O O O O O Si O O Si O O Si Si O Si O Si O O O O Si O O Si O Si O O O Si Si O Si Si Si O Si O O O Si O O O O O O O O Si O O O O O Si O O O Hf Hf Hf Hf Hf Hf O Hf O Hf O O O O O Hf Hf O O O O Hf O O O Hf O O O O O Hf O O O O Hf Hf Hf Hf O O O O O O O O Hf O Hf O O O Hf O O O O Hf O O O O Hf O Hf O O Hf O Yb O O O O O Yb Yb Yb O O O O Yb O Yb O O Yb Yb", "tags": "11110110001110111110001100100110001001000111100100111100011001000011011112122121111121212221122221111212121121221211221111211221112211222222122211111111111111111111", "positions_angstrom": [[7.835, 5.744, 13.382], [7.331, 9.863, 11.727], [5.962, 9.213, 11.131], [2.681, 7.931, 9.269], [8.864, 7.868, 6.346], [9.775, 10.255, 12.092], [4.946, 5.92, 12.599], [5.533, 2.681, 6.683], [7.373, 4.471, 6.043], [2.384, 2.802, 8.899], [2.847, 9.907, 15.014], [0.87, 5.117, 11.101], [5.598, 4.746, 11.73], [10.433, 10.126, 8.574], [5.141, 10.474, 10.569], [8.696, 0.814, 9.872], [8.936, 8.533, 10.24], [3.295, 1.652, 9.656], [7.87, 7.602, 9.401], [9.747, 3.645, 5.394], [7.304, 3.575, 8.487], [9.928, 2.061, 5.774], [2.153, 7.783, 10.772], [0.582, 7.706, 12.859], [4.35, 5.27, 8.803], [6.373, 3.944, 7.194], [3.268, 9.426, 9.175], [0.784, 9.171, 7.562], [3.167, 4.187, 8.684], [4.566, 7.324, 13.257], [10.488, 2.981, 12.327], [6.188, 0.344, 5.664], [8.029, 0.079, 7.51], [1.421, 7.861, 8.248], [0.187, 3.686, 10.888], [2.064, 2.247, 7.436], [4.922, 0.519, 8.017], [4.009, 3.052, 13.566], [10.311, 8.581, 6.425], [8.949, 4.845, 6.176], [3.718, 6.763, 8.883], [9.213, 3.772, 10.201], [4.91, 7.423, 14.81], [8.499, 4.57, 9.04], [4.111, 0.29, 9.376], [1.906, 10.106, 6.879], [2.13, 1.106, 6.302], [8.741, 10.038, 10.893], [5.07, 1.144, 6.517], [5.334, 5.141, 7.535], [2.477, 0.33, 13.738], [5.071, 8.522, 12.283], [4.767, 3.384, 15.008], [7.986, 6.005, 9.647], [7.746, 10.481, 5.904], [3.649, 1.097, 5.719], [9.071, 6.394, 5.671], [5.233, 4.951, 10.168], [4.984, 3.356, 12.294], [9.815, 1.931, 7.404], [0.899, 1.515, 5.304], [3.56, 1.497, 13.429], [9.45, 4.824, 7.733], [9.256, 0.728, 8.342], [8.181, 7.773, 7.831], [7.981, 8.925, 5.464], [2.925, 7.292, 13.168], [2.756, 4.082, 13.675], [8.751, 1.072, 5.187], [1.963, 8.286, 12.275], [6.418, 8.151, 9.948], [1.062, 2.862, 9.788], [0.442, 9.275, 17.679], [7.501, 9.419, 23.201], [3.937, 10.631, 19.417], [9.251, 6.835, 22.102], [5.748, 1.584, 22.1], [4.037, 6.151, 19.039], [5.749, 6.833, 22.103], [10.502, 6.383, 17.648], [7.343, 5.693, 19.39], [6.928, 1.974, 17.166], [7.778, 0.357, 15.917], [5.527, 4.739, 18.553], [2.248, 0.214, 23.571], [8.809, 1.321, 19.621], [0.504, 5.427, 21.623], [0.63, 1.344, 18.323], [0.5, 9.422, 23.202], [2.249, 6.834, 22.107], [0.496, 0.176, 21.618], [1.074, 5.348, 15.315], [9.445, 5.574, 13.661], [3.997, 0.171, 21.616], [0.5, 4.17, 23.204], [7.5, 2.697, 21.812], [2.247, 3.02, 23.627], [9.064, 7.581, 15.676], [9.353, 8.135, 17.987], [2.273, 1.426, 20.071], [2.72, 4.709, 18.169], [9.251, 8.271, 23.629], [8.08, 9.703, 17.63], [5.749, 0.212, 23.572], [7.496, 10.254, 19.546], [0.5, 7.952, 21.812], [0.34, 3.746, 18.935], [7.631, 6.798, 17.741], [9.247, 0.213, 23.576], [6.031, 2.804, 18.722], [9.251, 1.584, 22.101], [4.0, 9.42, 23.2], [9.738, 5.649, 15.887], [2.249, 8.274, 23.63], [2.048, 2.596, 16.506], [5.753, 6.761, 20.024], [7.501, 0.17, 21.616], [3.999, 7.946, 21.814], [5.622, 9.634, 18.954], [9.302, 9.144, 19.768], [9.534, 1.351, 16.466], [9.371, 2.551, 18.072], [0.499, 2.704, 21.809], [2.196, 2.723, 18.474], [9.032, 10.094, 14.65], [7.5, 7.946, 21.813], [9.246, 5.462, 23.573], [0.724, 10.214, 19.559], [6.232, 9.539, 15.78], [9.262, 6.477, 19.899], [5.75, 3.02, 23.626], [3.996, 5.419, 21.62], [0.582, 5.628, 19.423], [5.973, 1.357, 20.05], [7.497, 5.42, 21.618], [3.998, 2.697, 21.812], [5.747, 5.461, 23.576], [3.998, 4.168, 23.203], [9.251, 3.021, 23.629], [2.247, 1.586, 22.098], [8.914, 3.986, 16.548], [5.75, 8.271, 23.627], [7.5, 4.168, 23.201], [2.249, 5.463, 23.583], [4.223, 9.11, 16.432], [7.865, 3.788, 19.055], [1.061, 0.958, 14.223], [2.233, 6.581, 19.962], [7.258, 5.406, 14.896], [2.412, 9.362, 19.84], [6.909, 3.398, 15.505], [6.852, 7.453, 15.786], [9.644, 1.431, 13.484], [7.69, 1.881, 14.443], [4.184, 7.23, 17.479], [2.298, 9.854, 12.437], [4.155, 2.236, 18.501], [2.864, 4.403, 15.906], [7.183, 4.811, 12.211], [1.188, 0.457, 16.394], [7.485, 7.32, 13.278], [3.098, 10.511, 17.586], [9.248, 8.462, 13.479], [1.148, 5.476, 13.093]]}, "run_times": ["melt and quench of 2 cells with the learned potential PET-MAD, 64 runs (164 atoms): 2,050 to 5,884 s each on 4 vCPUs (AMD EPYC, Intel Xeon).", "r²SCAN relaxation in VASP, 128 runs (164 atoms): 921 to 14,231 s each on 16 vCPUs (AMD EPYC, Intel Xeon).", "HSE06 single point in VASP, 4 runs (164 atoms): 1,206 to 1,840 s each on 16 vCPUs (AMD EPYC)."]}